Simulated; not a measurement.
{"formula": "In2SiO5", "space_group": "Pnnm", "property": "phonon spectrum", "method": {"name": "harmonic phonons by finite displacements in r²SCAN", "program": "The DFT code for the forces and phonopy 4.13 for the interpolation, with our own scripts for the force constants and sums", "known_error": "In our tests of r²SCAN on insulators without moments, the highest optical frequency at Γ, without any longitudinal shift, was typically 1.3% from the measured one (91 crystals) and the entropy at 298 K 1.2% (62), with nine in ten within about 6 and 4%, but one soft polar mode was 30% too low."}, "notes": ["The force constants are from frozen waves at 8 distinct wavevectors, on a superlattice that is at least 12 Å across.", "The LO–TO splitting is from Born charges and ε∞ found by perturbation theory with r²SCAN.", "The sums over the modes are given whether or not the crystal survives to each temperature, and leave out anharmonicity and thermal expansion.", "An instability between the calculated wavevectors could be missed, as could a weak one to a uniform strain.", "The Debye temperature is that of a Debye spectrum with the same mean frequency, and can lie far from the usual one, which rests on the sound waves.", "The dispersion's lines are in the reciprocal axes of the conventional cell, and run from Γ up to the wave that doubles the primitive cell. A point with * is interpolated, which is least sure for the lowest branches, and can make a real mode imaginary. At ζ = 0 the longitudinal modes have their shift for that direction. Only the lowest and the highest modes are listed, and … stands for the rest.", "Wavevectors q are in the reciprocal axes of the conventional cell.", "The remaining notes are on the crystal's structure and ground state.", "The gap in r²SCAN is typically 20 to 30% too narrow, by our tests."], "values": {"has_imaginary_modes": false, "highest_frequency_cm-1": 995, "optical_frequencies_at_gamma_cm-1": [72, 78, 88, 90, 97, 99, 100, 103, 112, 112, 119, 131, 142, 143, 144, 144, 157, 163, 164, 172, 180, 183, 203, 206, 218, 220, 226, 236, 236, 245, 246, 247, 255, 261, 262, 268, 273, 277, 291, 294, 297, 312, 328, 332, 335, 346, 355, 362, 383, 425, 427, 432, 438, 454, 458, 467, 476, 480, 490, 491, 491, 495, 500, 511, 513, 549, 557, 567, 575, 584, 584, 590, 610, 678, 680, 741, 745, 796, 799, 843, 849, 856, 857, 862, 864, 867, 869, 871, 875, 891, 918, 943, 995], "frequencies_at_zone_boundary_cm-1": {"q = (1/2, 0, 0)": [50, 50, 66, 66, 82, 82, 95, 95, 98, 98, 106, 106, 110, 110, 117, 117, 149, 149, 152, 152, 157, 157, 168, 168, 189, 189, 212, 212, 234, 234, 246, 246, 248, 248, 255, 255, 259, 259, 282, 282, 289, 289, 296, 296, 334, 334, 339, 339, 353, 353, 371, 371, 423, 423, 438, 438, 460, 460, 463, 463, 491, 491, 494, 494, 496, 496, 514, 514, 552, 552, 572, 572, 583, 583, 611, 611, 680, 680, 743, 743, 814, 814, 848, 848, 857, 857, 865, 865, 870, 870, 885, 885, 907, 907, 973, 973], "q = (0, 1/2, 0)": [55, 55, 65, 65, 83, 83, 94, 94, 95, 95, 114, 114, 123, 123, 126, 126, 136, 136, 152, 152, 173, 173, 178, 178, 188, 188, 207, 207, 213, 213, 232, 232, 245, 245, 259, 259, 259, 259, 265, 265, 287, 287, 307, 307, 322, 322, 349, 349, 353, 353, 376, 376, 420, 420, 442, 442, 458, 458, 475, 475, 483, 483, 491, 491, 495, 495, 507, 507, 553, 553, 571, 571, 582, 582, 620, 620, 687, 687, 740, 740, 798, 798, 847, 847, 856, 856, 866, 866, 869, 869, 878, 878, 925, 925, 987, 987], "q = (1/2, 1/2, 0)": [61, 61, 66, 66, 76, 76, 90, 90, 106, 106, 114, 114, 116, 116, 135, 135, 142, 142, 152, 152, 155, 155, 176, 176, 188, 188, 199, 199, 222, 222, 224, 224, 249, 249, 257, 257, 259, 259, 267, 267, 293, 293, 299, 299, 336, 336, 348, 348, 352, 352, 372, 372, 429, 429, 430, 430, 462, 462, 474, 474, 479, 479, 490, 490, 504, 504, 504, 504, 553, 553, 571, 571, 576, 576, 623, 623, 686, 686, 739, 739, 809, 809, 839, 839, 864, 864, 866, 866, 867, 867, 869, 869, 932, 932, 975, 975], "q = (0, 0, 1/2)": [61, 61, 72, 72, 87, 87, 110, 110, 121, 121, 129, 129, 135, 135, 144, 144, 162, 162, 166, 166, 166, 166, 183, 183, 184, 184, 198, 198, 224, 224, 228, 228, 238, 238, 259, 259, 269, 269, 272, 272, 282, 282, 288, 288, 306, 306, 310, 310, 360, 360, 376, 376, 430, 430, 431, 431, 473, 473, 485, 485, 492, 492, 502, 502, 510, 510, 524, 524, 535, 535, 563, 563, 589, 589, 608, 608, 669, 669, 744, 744, 796, 796, 844, 844, 853, 853, 868, 868, 870, 870, 899, 899, 923, 923, 978, 978], "q = (1/2, 0, 1/2)": [66, 66, 76, 76, 97, 97, 104, 104, 108, 108, 138, 138, 140, 140, 141, 141, 152, 152, 164, 164, 169, 169, 172, 172, 190, 190, 199, 199, 219, 219, 235, 235, 252, 252, 258, 258, 266, 266, 274, 274, 282, 282, 282, 282, 299, 299, 314, 314, 362, 362, 380, 380, 425, 425, 436, 436, 475, 475, 486, 486, 497, 497, 501, 501, 506, 506, 522, 522, 537, 537, 551, 551, 600, 600, 604, 604, 670, 670, 743, 743, 808, 808, 837, 837, 855, 855, 860, 860, 871, 871, 899, 899, 930, 930, 973, 973], "q = (0, 1/2, 1/2)": [70, 70, 86, 86, 88, 88, 94, 94, 117, 117, 125, 125, 135, 135, 160, 160, 164, 164, 171, 171, 173, 173, 183, 183, 190, 190, 193, 193, 201, 201, 227, 227, 239, 239, 239, 239, 257, 257, 280, 280, 287, 287, 289, 289, 312, 312, 318, 318, 361, 361, 379, 379, 426, 426, 435, 435, 477, 477, 484, 484, 491, 491, 497, 497, 513, 513, 519, 519, 542, 542, 548, 548, 591, 591, 611, 611, 677, 677, 740, 740, 799, 799, 844, 844, 853, 853, 863, 863, 872, 872, 903, 903, 919, 919, 980, 980], "q = (1/2, 1/2, 1/2)": [82, 82, 83, 83, 88, 88, 101, 101, 110, 110, 110, 110, 144, 144, 147, 147, 158, 158, 167, 167, 172, 172, 188, 188, 188, 188, 193, 193, 213, 213, 227, 227, 243, 243, 250, 250, 259, 259, 261, 261, 278, 278, 304, 304, 310, 310, 312, 312, 368, 368, 378, 378, 426, 426, 435, 435, 478, 478, 482, 482, 493, 493, 498, 498, 506, 506, 523, 523, 534, 534, 565, 565, 579, 579, 616, 616, 677, 677, 740, 740, 804, 804, 837, 837, 854, 854, 859, 859, 871, 871, 893, 893, 935, 935, 976, 976]}, "dispersion_cm-1": {"(ζ, 0, 0)": {"ζ = 0": [0, 0, 0, 72, 78, 88, 90, 97, 99, 99, 103, 112, 112, 119, 131, 142, 143, "…", 881, 908, 918, 943, 995], "ζ = 1/4*": [27, 35, 49, 66, 78, 89, 91, 93, 94, 102, 104, 107, 117, 117, 127, 129, "…", 891, 901, 915, 954, 989], "ζ = 1/2": [50, 50, 66, 66, 82, 82, 95, 95, 98, 98, 106, 106, 110, 110, 117, 117, 149, 149, 152, 152, 157, 157, 168, 168, 189, 189, 212, 212, 234, 234, "…", 865, 865, 870, 870, 885, 885, 907, 907, 973, 973]}, "(0, ζ, 0)": {"ζ = 0": [0, 0, 0, 72, 78, 89, 90, 97, 99, 99, 103, 112, 112, 119, 131, 142, 143, "…", 891, 918, 943, 970, 995], "ζ = 1/4*": [28, 35, 62, 74, 76, 83, 88, 94, 96, 101, 102, 117, 117, 120, 120, "…", 887, 919, 936, 977, 993], "ζ = 1/2": [55, 55, 65, 65, 83, 83, 94, 94, 95, 95, 114, 114, 123, 123, 126, 126, 136, 136, 152, 152, 173, 173, 178, 178, 188, 188, 207, 207, 213, 213, "…", 866, 866, 869, 869, 878, 878, 925, 925, 987, 987]}, "(0, 0, ζ)": {"ζ = 0": [0, 0, 0, 72, 78, 88, 90, 97, 99, 100, 103, 112, 112, 119, 131, 142, 143, "…", 891, 918, 943, 960, 995], "ζ = 1/4*": [34, 38, 75, 83, 84, 87, 93, 99, 110, 116, 121, 121, 122, 130, 133, "…", 895, 916, 935, 968, 989], "ζ = 1/2": [61, 61, 72, 72, 87, 87, 109, 109, 121, 121, 129, 129, 135, 135, 144, 144, 162, 162, 166, 166, 166, 166, 183, 183, 184, 184, 198, 198, 224, 224, "…", 868, 868, 870, 870, 899, 899, 923, 923, 978, 978]}}, "density_of_states": {"bin_width_cm-1": 50, "percent_of_modes": [1, 7, 10, 10, 8, 10, 4, 4, 4, 8, 6, 5, 2, 2, 2, 1, 3, 8, 2, 2]}, "mean_frequency_cm-1": 414, "mean_frequency_by_element_cm-1": {"In": 175, "Si": 569, "O": 478}, "debye_temperature_of_the_mean_frequency_K": 794, "widest_gap_cm-1": 52, "branch_groups": [{"branches": 52, "range_cm-1": [0, 383], "kinetic_energy_percent": {"O": 49, "In": 44}}, {"branches": 4, "range_cm-1": [420, 445], "kinetic_energy_percent": {"O": 82, "Si": 12}}, {"branches": 20, "range_cm-1": [454, 625], "kinetic_energy_percent": {"O": 82, "Si": 14}}, {"branches": 2, "range_cm-1": [669, 687], "kinetic_energy_percent": {"O": 92}}, {"branches": 2, "range_cm-1": [739, 745], "kinetic_energy_percent": {"O": 95}}, {"branches": 16, "range_cm-1": [796, 995], "kinetic_energy_percent": {"O": 70, "Si": 29}}], "zero_point_energy_meV_per_atom": 76.9, "vibrational_free_energy_meV_per_atom": {"50 K": 77, "100 K": 75, "200 K": 66, "298 K": 51, "600 K": -31, "1000 K": -193}, "vibrational_entropy_J_per_K_mol_atoms": {"50 K": 1.3, "100 K": 4.8, "200 K": 12.1, "298 K": 18.4, "600 K": 32.7, "1000 K": 44.6}, "isochoric_heat_capacity_J_per_K_mol_atoms": {"50 K": 2.9, "100 K": 7.5, "200 K": 13.9, "298 K": 17.7, "600 K": 22.4, "1000 K": 24.0}, "isochoric_specific_heat_at_298_K_J_per_g_K": 0.42, "mean_on_site_force_constant_N_per_m": {"In": 300, "Si": 666, "O": 273}, "rms_displacement_along_one_axis_at_298_K_Å": {"In": 0.073, "Si": 0.066, "O": 0.088}, "rms_displacement_along_one_axis_at_0_K_Å": {"In": 0.034, "Si": 0.04, "O": 0.057}, "rms_displacement_by_axis_at_298_K_Å": {"In": {"a": 0.08, "b": 0.07, "c": 0.068}, "Si": {"a": 0.069, "b": 0.062, "c": 0.068}, "O": {"a": 0.091, "b": 0.083, "c": 0.09}}}, "structure": {"cell": {"a": 8.48, "b": 8.612, "c": 6.267}, "sites": [["In", "4e", 0, 0, 0.2425], ["In", "4g", 0.1418, 0.3613, 0], ["Si", "4g", 0.2435, 0.7426, 0], ["O", "4g", 0.0963, 0.1316, 0], ["O", "4g", 0.1103, 0.6046, 0], ["O", "4g", 0.4111, 0.643, 0], ["O", "8h", 0.2243, 0.8506, 0.2143]], "relaxed_in": "r²SCAN", "starting_structure": "a calculated one from the Alexandria database"}, "ground_state": {"method": "r²SCAN", "program": "dft", "energy_above_hull_meV_per_atom": 71, "magnetic_order": "none"}, "notes_on_the_results": {"notes": ["The optical frequencies at Γ are without the shift of the longitudinal modes, which takes none above the highest.", "The zone's boundary is listed only where a wave doubles the cell. The softest mode there has 69% of its kinetic energy on In and 23% on O, and moves the atoms mostly along c. O moves furthest."]}, "run_times": {"this_property": ["r²SCAN single point, 126 runs: from 17 s (32 atoms, 64 k-points) to 68 s (64 atoms, 32 k-points) on 16 vCPUs (AMD EPYC), summing to 92 min.", "r²SCAN DFPT permittivity and Born charges with their ground state (32 atoms, 54 k-points, further k-points of its own for the field's response): 61 s on 16 vCPUs (AMD EPYC).", "phonopy, phonon spectrum and thermal properties from given force constants (32 atoms): 15 s on 4 vCPUs (Intel Xeon).", "phonopy, phonon density of states from given force constants (32 atoms): 3 s on 4 vCPUs (Intel Xeon).", "phonopy, phonon dispersion from given force constants (32 atoms): 3 s on 4 vCPUs (Intel Xeon).", "Together these used 25 vCPU-hours."]}}